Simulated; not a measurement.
{"material": "GaN with Y on 16.7% of the cation sites, as a (0001) film at -3% biaxial strain", "series": ["GaN with 8 X on cation sites, in a cell of 48 formula units, as a film at -3% strain: the element X changes", "Wurtzites with 8 Y on cation sites, in a cell of 48 formula units, as a film at -3% strain: the host changes", "GaN with n Y on cation sites, in a cell of 48 formula units, as a film at -3% strain: the number n changes", "GaN with 8 Y on cation sites, in a cell of 48 formula units, as a film: the strain changes"], "method": "Plane-wave PAW DFT in our DFT code, with static nuclei, in a neutral periodic cell of 48 formula units, Ga40Y8N48. Structures were searched with the learned potential PET-MAD, which also proposed the steps, and relaxed on r²SCAN+rVV10's forces at the k-point (¼, ¼, ¼). Values in r²SCAN, PBEsol and LDA are each relaxed again in that functional, on its own lattice, and HSE06's are single points on the r²SCAN+rVV10 structures. Energies, gaps and charges are taken on four k-points that include Γ, after a search for lower electronic states, which also tries spin in the main method, and in the others if the gap is narrow. A gap is between the last filled and the first empty level there, a defect's included. The smooth cutoff is centred at 570 eV, or 510 eV in HSE06. The film is a bulk cell with no surfaces, whose plane is held at this strain from the same composition's stress-free wurtzite phase (positive is tensile). Its height is free. The cations are in one fixed quasi-random arrangement. Coordinations are Hoppe's effective ones, with their weighted bond lengths. The dopants' and vacancies' sites aren't searched again in the reversed state, so it can differ in energy. Uniform reversal is a climbing elastic band on which the columns of atoms along c are held in step. The atoms are otherwise free. A barrier is its top over the starting state. That top wasn't tested for a second unstable direction, so a lower way may lie beside it. The polarisation is half the charge that a reversal moves along c, by Berry phases. Those phases, and the images' and the reversed state's energies, are at (¼, ¼, ¼). The steepest slope is the field along c at which the band's own path would run downhill throughout. Nothing is relaxed in a field, so it only estimates the intrinsic coercive field. Real films switch by nuclei and moving walls, at lower fields. The free path holds no atoms, and its barrier depends on the cell's size. It was searched with PET-MAD, on which its way between the saddles rests. The other methods have only the saddle that is highest in the main one.", "known_errors": ["The checks against measurements give mean differences, for r²SCAN+rVV10 unless another method is named. Our marks were set beforehand. A value's is in brackets, and changes between compositions or stresses have to be within 50% of their size, with 80% going the right way.", "The polarisation, against the remanent one of AlScN, AlBN, AlYN, AlGdN, GaScN and ZnMgO films: 7% off on 15 values (mark 10%); the changes are 37% off; 6 of 6 go the right way. This met our marks.", "The steepest slope of a uniform reversal's energy against its polarisation, in stress-free cells, against alloy films' coercive fields: 4.0 times as large on 9 values (mark 50%). This missed our marks. In clamped AlScN it's 6 times. Films switch by nuclei and moving walls.", "That slope's relative changes, against those of coercive fields: the changes are 39% off; 12 of 14 go the right way. This met our marks.", "Barriers have no measured values. Other dopants weren't checked, nor the effects of vacancies.", "VASP's r²SCAN+rVV10 differs by 1% on 6 barriers (of 228 meV per formula unit on average).", "In undoped crystals, on 24 barriers (of 409 meV per formula unit on average), the differences from the RPA are 3% for r²SCAN+rVV10, 4% for r²SCAN, 8% for PBEsol, 4% for LDA and 2% for HSE06.", "The free path is searched twice, the second time harder, and the lower sound one is kept. ", "Our DFT code warns that the Berry phases' mesh is coarse, but 2×2×4 k-points changed 7 polarisations by 0.2% at most.", "Another quasi-random arrangement of the dopants changed 12 uniform barriers by 4% on average, and 19 meV per formula unit at most."], "starting_state": {"r²SCAN+rVV10": {"a_A": 3.186, "c_A": 5.372, "c_over_a": 1.686, "mean_u": 0.3714, "least_and_most_buckling_of_a_column_A": [0.41, 0.79], "volume_per_cation_site_A3": 23.61, "by_element": {"Ga": {"coordination": 4.0, "bond_A": 1.935, "bader_charge_e": 1.65}, "Y": {"coordination": 4.0, "bond_A": 2.189, "bader_charge_e": 1.98}, "N": {"coordination": 3.7, "bond_A": 1.953, "bader_charge_e": -1.7}}, "mean_stress_in_the_plane_GPa": -10.8}, "gap_eV": {"r²SCAN+rVV10": 2.37, "HSE06": 3.28}}, "uniform_reversal": {"by the layered hexagonal structure": {"motion": "Each buckled layer flattens, and buckles the other way.", "barrier_meV_per_formula_unit": {"r²SCAN+rVV10": 551.1, "r²SCAN": 531.0, "PBEsol": 520.5, "LDA": 548.5, "HSE06": 539.1}, "polarisation_uC_per_cm2": {"r²SCAN+rVV10": 135.1, "r²SCAN": 134.2, "PBEsol": 134.8, "LDA": 137.7}, "steepest_slope_as_a_field_there_and_back_MV_per_cm": {"LDA": [53.7, 52.0]}, "reversed_state's_energy_meV_per_formula_unit": {"r²SCAN+rVV10": 4.7, "r²SCAN": 4.5, "PBEsol": 3.9, "LDA": 4.3}, "no_field": "In r²SCAN+rVV10, r²SCAN and PBEsol the band takes another way, or is too irregular for one.", "r²SCAN+rVV10": {"anions'_mean_travel_against_the_cations_A": 1.382, "effective_charge_of_an_anion_over_that_travel_e": -2.88, "images": {"charge_switched_uC_per_cm2": [0.0, 1.3, 11.5, 32.7, 56.9, 82.2, 109.7, 139.2, 158.0, 176.9, 196.7, 217.8, 239.9, 260.2, 269.0, 270.2], "energy_meV_per_formula_unit": [0.0, 15.7, 94.6, 246.6, 395.3, 499.0, 545.6, 551.8, 547.0, 522.9, 466.3, 367.3, 226.9, 82.4, 16.5, 4.7], "largest_force_left_eV_per_A": 0.03}}, "top": {"r²SCAN+rVV10": {"a_A": 3.186, "c_A": 5.76, "c_over_a": 1.808, "mean_u": 0.5046, "least_and_most_buckling_of_a_column_A": [-0.04, -0.01], "volume_per_cation_site_A3": 25.31, "by_element": {"Ga": {"coordination": 3.2, "bond_A": 1.861, "bader_charge_e": 1.61}, "Y": {"coordination": 4.0, "bond_A": 2.218, "bader_charge_e": 2.02}, "N": {"coordination": 2.9, "bond_A": 1.876, "bader_charge_e": -1.68}}, "mean_stress_in_the_plane_GPa": -14.9}, "gap_eV": {"r²SCAN+rVV10": 1.66, "HSE06": 2.49}}}}, "lowest_free_path_found": {"search": "PET-MAD relaxed 10 paths, towards 1 reversed state. The one that was kept, by its r²SCAN+rVV10 top, began as the route by the layered hexagonal structure, taken by single columns. It has 18 high summits in PET-MAD, of which r²SCAN+rVV10 refined 1.", "barrier_meV_per_formula_unit": {"r²SCAN+rVV10": 99.0, "r²SCAN": 92.8, "PBEsol": 93.1, "LDA": 100.0, "HSE06": 90.4}, "r²SCAN+rVV10": {"barrier_eV_per_cell": 4.75, "barrier_over_the_lowest_uniform_one": 0.18, "columns_at_the_top": {"under a fifth of the way": 14, "on their way": 1, "over four fifths of the way": 9}}, "top": {"r²SCAN+rVV10": {"a_A": 3.186, "c_A": 5.491, "c_over_a": 1.723, "mean_u": 0.4713, "least_and_most_buckling_of_a_column_A": [-0.84, 0.83], "volume_per_cation_site_A3": 24.13, "by_element": {"Ga": {"coordination": 3.9, "bond_A": 1.927, "bader_charge_e": 1.65}, "Y": {"coordination": 3.9, "bond_A": 2.194, "bader_charge_e": 2.0}, "N": {"coordination": 3.6, "bond_A": 1.944, "bader_charge_e": -1.71}}, "mean_stress_in_the_plane_GPa": -11.1}, "gap_eV": {"r²SCAN+rVV10": 2.17, "HSE06": 3.06}}}, "changes": {"from": "GaN with Y on 16.7% of the cation sites, as a (0001) film at 0% biaxial strain", "the barrier to uniform reversal by the layered hexagonal structure, in meV per formula unit": {"r²SCAN+rVV10": 104.4, "r²SCAN": 91.5, "PBEsol": 100.3, "LDA": 106.3, "HSE06": 93.9, "methods_agree_on_the_sign": "yes"}, "the barrier on the lowest free path found, in meV per formula unit": {"r²SCAN+rVV10": 3.7, "r²SCAN": 3.2, "PBEsol": 3.3, "LDA": 3.7, "HSE06": 2.9, "methods_agree_on_the_sign": "yes"}, "the polarisation that reverses by the layered hexagonal structure, in μC/cm²": {"r²SCAN+rVV10": 14.4, "r²SCAN": 14.1, "PBEsol": 14.3, "LDA": 14.9, "methods_agree_on_the_sign": "yes"}}, "r²SCAN+rVV10_structure_at_the_top_by_the_layered_hexagonal_structure": {"cell_A": [[9.558, 0.0, 0.0], [0.0, 11.036, 0.0], [0.0, 0.0, 11.52]], "fractional_positions": {"Ga": "0.9994 0.0118 0.9190; 0.1644 0.2476 0.9615; 0.0028 0.1651 0.2262; 0.1800 0.4206 0.2940; 0.9907 0.9874 0.4646; 0.1648 0.2375 0.4688; 0.9856 0.1672 0.6740; 0.1663 0.4018 0.6703; 0.0064 0.4959 0.9600; 0.1470 0.7596 0.9509; 0.0063 0.7049 0.2340; 0.1611 0.9380 0.1480; 0.9950 0.4985 0.4943; 0.1477 0.7445 0.4558; 0.0007 0.6627 0.7130; 0.1592 0.9207 0.7143; 0.3308 0.0077 0.9454; 0.4944 0.2562 0.9977; 0.3271 0.1771 0.2362; 0.5134 0.4056 0.2352; 0.5140 0.2410 0.4606; 0.3311 0.1504 0.6914; 0.3303 0.4918 0.9769; 0.4940 0.7488 0.9622; 0.4873 0.9271 0.2146; 0.5097 0.7493 0.4996; 0.5096 0.9182 0.6881; 0.8416 0.2586 0.9893; 0.6684 0.1606 0.1881; 0.6807 0.9989 0.4655; 0.8345 0.2431 0.4244; 0.6655 0.1614 0.7261; 0.8374 0.4144 0.7245; 0.6667 0.5046 0.0064; 0.8332 0.7422 0.9564; 0.8411 0.9278 0.2064; 0.6834 0.4878 0.4686; 0.8273 0.7465 0.5077; 0.6774 0.6602 0.7262; 0.8356 0.9115 0.7238", "Y": "0.3287 0.9716 0.4352; 0.5143 0.4001 0.7439; 0.3033 0.6593 0.2039; 0.3580 0.5051 0.4913; 0.3295 0.6721 0.7486; 0.6592 0.9949 0.9504; 0.8715 0.4331 0.2165; 0.6540 0.6895 0.2417", "N": "0.9900 0.0183 0.1597; 0.1560 0.2575 0.2585; 0.9929 0.1550 0.4790; 0.1575 0.4074 0.4786; 0.9974 0.0089 0.7287; 0.1658 0.2351 0.6759; 0.9936 0.1817 0.9260; 0.1666 0.4114 0.9918; 0.0607 0.5483 0.2606; 0.1379 0.7726 0.1414; 0.9994 0.6632 0.5189; 0.1244 0.8963 0.3994; 0.0040 0.4901 0.6989; 0.1379 0.7680 0.7708; 0.9908 0.6548 0.9324; 0.1630 0.9333 0.9683; 0.3205 0.0105 0.2197; 0.4975 0.2463 0.1950; 0.3418 0.1729 0.4410; 0.5449 0.3913 0.5256; 0.3249 0.9848 0.6645; 0.4867 0.2075 0.7673; 0.3282 0.1670 0.9910; 0.5013 0.4214 0.9552; 0.3595 0.4835 0.2853; 0.4569 0.7793 0.2780; 0.3229 0.7002 0.4971; 0.5286 0.9151 0.5055; 0.3264 0.4894 0.6885; 0.5229 0.7466 0.6892; 0.3268 0.6601 0.9611; 0.4662 0.8997 0.9026; 0.6613 0.9881 0.1769; 0.8325 0.2396 0.2354; 0.6690 0.1552 0.4180; 0.8469 0.4131 0.4319; 0.6704 0.9983 0.7431; 0.8163 0.2548 0.6832; 0.6717 0.1853 0.0007; 0.8447 0.4241 0.0131; 0.6594 0.4990 0.1916; 0.8478 0.7800 0.2768; 0.6666 0.6538 0.4574; 0.8326 0.9159 0.5155; 0.7000 0.5099 0.7878; 0.8332 0.7457 0.6919; 0.6618 0.6821 0.0139; 0.8517 0.9014 0.9194"}}, "run_times": ["one route's r²SCAN+rVV10 relaxations and elastic bands in our DFT code, with starts and steps from PET-MAD (96 atoms): 1,317 s on 8 vCPUs (AMD EPYC).", "a search for paths with PET-MAD, and its r²SCAN+rVV10 saddles in our DFT code, 2 runs (96 atoms): 2,314 to 4,983 s each on 16 vCPUs (AMD EPYC, Intel Xeon).", "r²SCAN+rVV10 single points in our DFT code, with a search for lower electronic states and Bader charges (96 atoms): 1,020 s on 8 vCPUs (Intel Xeon).", "the phases, bands and saddle relaxed again in r²SCAN, in our DFT code, with steps from PET-MAD (96 atoms): 1,582 s on 8 vCPUs (Intel Xeon).", "r²SCAN single points in our DFT code, with a search for lower electronic states (96 atoms): 726 s on 8 vCPUs (Intel Xeon).", "the phases, bands and saddle relaxed again in PBEsol, in our DFT code, with steps from PET-MAD (96 atoms): 2,221 s on 8 vCPUs (Intel Xeon).", "PBEsol single points in our DFT code, with a search for lower electronic states (96 atoms): 120 s on 8 vCPUs (AMD EPYC).", "the phases, bands and saddle relaxed again in LDA, in our DFT code, with steps from PET-MAD (96 atoms): 943 s on 8 vCPUs (AMD EPYC).", "LDA single points in our DFT code, with a search for lower electronic states (96 atoms): 76 s on 8 vCPUs (Intel Xeon).", "HSE06 single points in our DFT code, with a search for lower electronic states (96 atoms): 2,351 s on 16 vCPUs (Intel Xeon).", "r²SCAN+rVV10 single points in our DFT code, with a search for lower electronic states and Berry phases (96 atoms): 1,063 s on 8 vCPUs (Intel Xeon).", "r²SCAN single points in our DFT code, with a search for lower electronic states and Berry phases (96 atoms): 1,704 s on 8 vCPUs (Intel Xeon).", "PBEsol single points in our DFT code, with a search for lower electronic states and Berry phases (96 atoms): 256 s on 8 vCPUs (Intel Xeon).", "LDA single points in our DFT code, with a search for lower electronic states and Berry phases (96 atoms): 417 s on 8 vCPUs (Intel Xeon)."]}